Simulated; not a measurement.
{"formula": "ScAgZnGa", "space_group": "F-43m", "property": "Bader charges", "method": {"name": "r²SCAN, with Bader's analysis of the density", "program": "our DFT code", "known_error": "In our tests on over 100 crystals, our DFT code's and VASP's mean charges of an element differed by 0.01 e in the median, and by about 0.3 e at most, in perchlorates, where our DFT code's match a calculation with all the electrons."}, "notes": ["A Bader charge is not an oxidation state: in a salt it's usually smaller, and in an alloy it also counts how the atoms share the space.", "Our own script averages the atoms' charges, and gives any maximum of the density on a bond between two like atoms of a non-metal or metalloid to those atoms.", "Electrons between the atoms, as in an electride, count as an atom's unless the density has a maximum there."], "values": {"mean_charges_e": {"Sc": 1.42, "Ag": -0.57, "Zn": -0.31, "Ga": -0.55}, "mean_basin_volumes_Å3": {"Sc": 11.6, "Ag": 19.9, "Zn": 16.8, "Ga": 19.2}}, "structure": {"cell": {"a": 6.463}, "sites": [["Sc", "4a", 0, 0, 0], ["Ag", "4b", 0.5, 0.5, 0.5], ["Zn", "4c", 0.25, 0.25, 0.25], ["Ga", "4d", 0.75, 0.75, 0.75]], "relaxed_in": "r²SCAN", "starting_structure": "a calculated one from the Alexandria database"}, "ground_state": {"method": "r²SCAN", "program": "our DFT code", "energy_above_hull_meV_per_atom": 149, "magnetic_order": "none"}, "run_times": {"this_property": ["Our DFT code, r²SCAN single point with Bader charges (4 atoms, 15×15×15 k-mesh): 18 s on 4 vCPUs (AMD EPYC)."]}}